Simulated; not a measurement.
{"step": "Pt(MeCp)(CH3)2* → Pt(CH3)2* + (MeCp)*", "abbreviations": {"MeCp": "methylcyclopentadienyl, C6H7"}, "face": "Pt(111)", "about": "Part of a network of reactions for the thermal atomic layer deposition of Pt on itself. The slab was cut from the crystal at rev-vdW-DF2's lattice (a = 3.954 Å), and is 6.8 Å thick, with its lowest 50% of atoms held. In rev-vdW-DF2's tests of this slab with Cl, CO and an adatom, a finer k-mesh than the energies' moved an energy of adsorption by up to 0.02 eV (1.5%), a wider cell (where the site was the same) by 0.03 eV (1.7%), and more held layers by 0.04 eV (2.7%), where the percentages are of those energies' mean size.", "method": "Plane-wave PAW DFT in our DFT code. rev-vdW-DF2 made the structures and vibrations, from starts that learned potentials proposed, and r²SCAN+rVV10, optB88-vdW and RPBE are single points on those structures. optB88-vdW is close kin to rev-vdW-DF2, so their agreement shows little, and RPBE has no dispersion, so it binds large fragments too weakly. A star marks what is adsorbed. Each fragment is alone in its cell on a clean face, where a film that grows is crowded and rough. Energies are electronic, with no zero-point energy unless they say so. The slab is Pt76, with its lowest 38 atoms held, in a cell of 1.29 nm² by 25 Å, with a dipole correction. Its k-mesh is 2×2 shifted for structures and 3×3 shifted for energies, which are extrapolated from a Gaussian smearing of 0.2 eV. Each energy had a search for lower electronic states. rev-vdW-DF2's also tested for a magnet, and the other methods have spin only where it found one. Wavenumbers are with the slab held still, so by the reduced mass the stretch of a bond to one of its atoms is too low, by up to about half where that atom is much the lighter. Reactants and products are each at their lowest found, and apart, from runs that aren't among those timed here. Atoms count as bonded within 1.22 times the sum of their covalent radii plus 0.1 Å, and hollows of different stacking aren't told apart.", "search": "The learned potential PET-MAD began 32 scans, and refined the lowest, which it also tried at 24 other places. Another learned potential climbed from 32 copies of the lowest tops. DFT tried 2 of the lowest paths, and a lower one may exist. Moves between sites and conformers are taken to be faster than the step. One calculator jumped between all these structures, which is the likely cause of any warning on its trajectory's energy.", "known_errors": ["Against 15 barriers of small molecules on Ru, Rh, Ir and NiAl, derived from measurements (three are those of functionals that match molecular beams, one of them RPBE), the mean absolute error was 0.41 eV (46% of the mean size) in rev-vdW-DF2, 0.50 (55%) in r²SCAN+rVV10, 0.35 (39%) in optB88-vdW and 0.16 (18%) in RPBE. On average rev-vdW-DF2 put the 7 from the gas 0.56 eV (77%) too low, the 5 splittings on the surface 0.29 eV (31%) too low and the 3 recombinations 0.28 eV (22%) too high. In rev-vdW-DF2, 29 differences between them of over 0.2 eV (0.87 on average) were 58% off, and 86% had the right sign. So rev-vdW-DF2 missed our pass mark (0.2 eV and 25%, with differences under 50% off and 85% right in sign). RPBE met it. Trends between faces are barely tested. No measured case had a halogen, a precursor or a large ligand, or was on Mo or a silicide.", "In all 26 whole reactions that were checked against tabulated enthalpies (of metal halides, carbonyls and RuO₄), all four methods put the way from the gaseous precursor to the film too far uphill, by a mean 1.6 to 1.9 eV a molecule (47% to 57% of the mean size). Their spread doesn't show this error, and how it's shared among the steps is unknown.", "A random 162 steps were searched again on PET-MAD alone, about three times as hard and from another seed. In rev-vdW-DF2 its top was over 0.1 eV lower (about 14% of a typical barrier) in 24, and that much higher in 11. Only 10 of the lower ones were converged saddles that lead to the products, and those were at most 0.5 eV lower.", "As a test of the program alone, VASP made r²SCAN+rVV10 single points on the same structures for 1099 steps of smaller fragments without spin. Its barriers differed from our DFT code's by a mean 0.004 eV (0.6% of their mean size), and by at most 0.03."], "outcome": "The top is a saddle that was converged on DFT's forces, with a negative curvature along its mode. DFT relaxations from its two sides gave the structures before and after it. Those could stop at 0.05 eV/Å, so either may be a shelf and no true minimum.", "top_above_the_reactants_eV": {"rev-vdW-DF2": 0.35, "r²SCAN+rVV10": 0.43, "optB88-vdW": 0.27, "RPBE": 0.26, "range": "0.17 eV, 52% of their mean size (0.16 eV without RPBE)"}, "reaction_energy_eV": {"rev-vdW-DF2": -0.35, "r²SCAN+rVV10": -0.4, "optB88-vdW": -0.31, "RPBE": -0.53, "range": "0.22 eV, 55% of their mean size (0.09 eV without RPBE)", "signs": "agree"}, "rates": {"about": "By transition-state theory, at kT/h over the highest in free energy of the top and the two sides, with no tunnelling, diffusion or count of equivalent paths. Where two fragments meet, a constant is per site, and is to be multiplied by both coverages. The adsorbate's atoms vibrate harmonically on a rigid slab, with imaginary modes and those under 50 cm⁻¹ raised to that, which understates the entropy of what is loosely bound.", "°C": [200, 300, 400], "forward": {"rev-vdW-DF2_zero_point_change_to_the_top_eV": -0.07, "rev-vdW-DF2_prefactor_over_the_top_at_300_°C_per_s": "2.2e+13", "log10_rate_constant_per_s": {"rev-vdW-DF2": [10.3, 10.9, 11.3], "r²SCAN+rVV10": [9.3, 10.1, 10.7], "optB88-vdW": [11.1, 11.6, 11.9], "RPBE": [11.2, 11.6, 12.0], "range": [1.9, 1.5, 1.3], "range_without_RPBE": [1.8, 1.5, 1.2]}}, "backward": {"rev-vdW-DF2_zero_point_change_to_the_top_eV": -0.04, "rev-vdW-DF2_prefactor_over_the_top_at_300_°C_per_s": "7.8e+11", "log10_rate_constant_per_s": {"rev-vdW-DF2": [4.9, 6.1, 7.0], "r²SCAN+rVV10": [3.4, 4.9, 5.9], "optB88-vdW": [6.1, 7.1, 7.8], "RPBE": [3.9, 5.3, 6.3], "range": [2.7, 2.2, 1.9], "range_without_RPBE": [2.7, 2.2, 1.9]}}}, "in_rev-vdW-DF2": {"apart": {"Pt(MeCp)(CH3)2*": "Pt to 3 Pt; C to 1 Pt (×4)", "Pt(CH3)2*": "Pt to 3 Pt", "(MeCp)*": "C to 1 Pt (×5)"}, "along_the_path": {"before": {"eV_against_the_top_on_the_structures_mesh": -0.34, "parting_Pt1–C21_Å": 2.05, "bonded": "Pt to 3 Pt; C to 1 Pt (×4)"}, "top": {"eV_against_the_top_on_the_structures_mesh": 0.0, "parting_Pt1–C21_Å": 2.43, "bonded": "Pt to 3 Pt; C to 1 Pt (×3)"}, "after": {"eV_against_the_top_on_the_structures_mesh": -0.17, "parting_Pt1–C21_Å": 3.26, "bonded": "Pt to 3 Pt; C to 1 Pt (×3)"}}, "at_the_top": {"bonds_to_the_slab_Å": {"Pt1–Pt(s)": [2.6, 2.68, 2.74], "C15–Pt(s)": [2.17], "C17–Pt(s)": [2.13], "C19–Pt(s)": [2.13]}, "own_bonds_Å": {"Pt1–C2": 2.06, "Pt1–C6": 2.08, "C10–C14": 1.48, "C14–C15": 1.45, "C15–C17": 1.5, "C17–C19": 1.51, "Pt1–C21": 2.43, "C14–C21": 1.41, "C19–C21": 1.5}, "bader_charge_e": 0.28, "bader_charges_e": {"Pt1": 0.25, "C2": -0.09, "C6": -0.09, "C10": 0.02, "C14": 0.0, "C15": -0.06, "C17": -0.04, "C19": -0.04, "C21": -0.08}, "work_function_eV": {"clean": 5.95, "with_it": 4.74}, "d_band_centre_of_the_bonded_atoms_when_clean_eV": -2.18, "largest_move_of_a_slab_atom_Å": 0.21, "wavenumbers_cm-1": "79i 53 71 88 91 102 112 123 138 139 152 158 179 229 263 319 385 425 500 521 557 577 586 649 745 749 769 787 799 855 872 890 906 921 942 987 990 1004 1123 1166 1184 1194 1207 1256 1302 1340 1380 1390 1395 1397 1406 1416 1440 2845 2918 2921 2937 2979 3012 3020 3023 3026 3028 3029 3038 3041", "structure_Å": "Pt1 0.00 0.00 2.08; C2 1.33 -0.64 3.52; H3 1.62 -1.65 3.20; H4 2.20 0.02 3.51; H5 0.88 -0.66 4.52; C6 -0.16 1.69 3.29; H7 0.66 2.37 3.01; H8 -1.13 2.15 3.06; H9 -0.09 1.43 4.36; C10 -1.05 -3.24 3.42; H11 -0.33 -3.55 2.63; H12 -0.48 -2.74 4.21; H13 -1.50 -4.16 3.81; C14 -2.08 -2.35 2.83; C15 -3.28 -2.83 2.19; H16 -3.66 -3.82 2.47; C17 -4.23 -1.68 2.05; H18 -5.13 -1.70 2.70; C19 -3.35 -0.46 2.20; H20 -3.81 0.45 2.59; C21 -2.10 -0.93 2.87; H22 -1.69 -0.40 3.73; Pt(s) -0.52 -1.37 -0.07; Pt(s) -0.84 1.55 -0.01; Pt(s) 1.74 0.37 0.08; Pt(s) -2.72 -3.06 0.10; Pt(s) -5.22 -1.82 0.17; Pt(s) -3.05 -0.10 0.12"}}, "doubts": ["Some of these results are doubtful; see the notes after them."], "notes_on_the_results": {"doubts": ["Pt(MeCp)(CH3)2* has a ring that lies on the slab, and holds its Pt by only one carbon, so it's well on the way to splitting."]}, "run_times": ["a search for a fragment's poses with the learned potential PET-MAD (98 atoms): 960 s on 16 vCPUs (Intel Xeon).", "a search for a step's saddles with the learned potential PET-MAD (98 atoms): 1,201 s on 16 vCPUs (AMD EPYC).", "rev-vdW-DF2 search for a saddle and its ends in our DFT code, with the learned potential PET-MAD choosing the steps (98 atoms): 1,242 s on 16 vCPUs (AMD EPYC).", "rev-vdW-DF2 relaxation of a slab in our DFT code (76 atoms): 85 s on 16 vCPUs (Intel Xeon).", "rev-vdW-DF2 single point on a slab in our DFT code, with a search for lower electronic states, 3 runs (76 to 98 atoms): 26 to 2,188 s each on 16 vCPUs (AMD EPYC, Intel Xeon).", "r²SCAN+rVV10 single point on a slab in our DFT code, with a search for lower electronic states, 2 runs (76 to 98 atoms): 201 to 306 s each on 16 vCPUs (AMD EPYC, Intel Xeon).", "optB88-vdW single point on a slab in our DFT code, with a search for lower electronic states, 2 runs (76 to 98 atoms): 106 to 169 s each on 16 vCPUs (AMD EPYC, Intel Xeon).", "RPBE single point on a slab in our DFT code, with a search for lower electronic states, 2 runs (76 to 98 atoms): 88 to 230 s each on 16 vCPUs (Intel Xeon).", "searches for saddles and their ends with a learned potential, and not DFT (98 atoms): 33 s on one shared H100.", "rev-vdW-DF2 force constants of an adsorbate by finite differences in our DFT code, 4 runs (98 atoms): 772 to 1,187 s each on 16 vCPUs (AMD EPYC, Intel Xeon)."]}